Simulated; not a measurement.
{"formula": "CaNbSbO6", "space_group": "P-31c", "property": "lattice thermal conductivity", "of": {"temperature_K": 300}, "method": {"name": "the phonons' Boltzmann equation with three-phonon, four-phonon and isotope scattering, and wave-like tunnelling between branches, on forces from r²SCAN", "program": "The DFT code, phono3py 4.13 and FourPhonon 1.3, with our own scripts for the force constants", "known_error": "In our test of r²SCAN near 300 K on 44 crystals that are bonded in three dimensions, it lay typically 13% above single crystals' measured values and 50% above polycrystals', and one in ten was off by a factor of 2."}, "notes": ["The crystal is taken as perfectly ordered, and any mixing of its elements on one kind of site, as in a solid solution, would usually lower the conductivity, and greatly if their masses differ widely.", "The conductivity is a mean over directions, for the perfect lattice as it is at 0 K, whether or not that survives to this temperature.", "The force constants were fitted to the forces in 78 randomly displaced supercells, with Born charges found by perturbation theory with r²SCAN.", "The strongest bonds set the cubic forces' share, which says little of a loosely held atom.", "The carriers' medians are weighted by the heat that each mode carries, and that of the free path needn't be the product of the other two. These medians follow whichever modes still carry the heat, so more scattering can raise them.", "The carriers' speed along a direction is only its part that way, and the figures that name no direction are of the mean.", "Branches are counted from the lowest at each wavevector.", "The phonons' mesh has 405 wavevectors, and a listed mode's share of the heat is that of all its equivalent wavevectors together. The modes nearest Γ also stand for the longer waves that the mesh misses, so their shares, and those of the lowest frequencies, depend on the mesh.", "Tunnelling between branches is in the conductivity, and is left out of the shares of the heat and of the medians.", "Wavevectors q are in the reciprocal axes of the conventional cell.", "The values leave out spin–orbit coupling.", "The remaining notes are on the crystal's structure and ground state.", "In a wide-gap oxide of Ti, V, Nb, Ta, Mo or W, the gap in r²SCAN is typically 0 to 15% below the measured edge of absorption, by our tests."], "values": {"conductivity_W_per_m_K": 6.3, "conductivity_by_axis_W_per_m_K": {"a": 7.6, "b": 7.6, "c": 3.7}, "isotopically_pure_conductivity_W_per_m_K": 6.3, "conductivity_in_100_nm_grains_W_per_m_K": 4.3, "conductivity_by_axis_within_one_100_nm_grain_W_per_m_K": {"a": 5.2, "b": 5.2, "c": 2.5}, "frequency_below_which_heat_is_carried_in_100_nm_grains_cm-1": {"50%": 82, "90%": 227}, "percent_of_heat_by_the_lowest_three_branches_in_100_nm_grains": 47, "lattice_thermal_diffusivity_mm2_per_s": 2.7, "isochoric_heat_capacity_MJ_per_m3_K": 2.32, "heat_carriers": {"median_free_path_nm": 29, "median_speed_km_per_s": 3.0, "median_lifetime_ps": 9.8, "percent_of_heat_capacity_that_carries_half_the_heat": 1.3}, "heat_carriers_along_the_best_direction": {"median_speed_km_per_s": 2.6, "median_lifetime_ps": 8.7, "percent_of_heat_capacity_that_carries_half_the_heat": 0.71}, "heat_carriers_along_the_worst_direction": {"median_speed_km_per_s": 1.9, "median_lifetime_ps": 14, "percent_of_heat_capacity_that_carries_half_the_heat": 0.45}, "frequency_below_which_heat_is_carried_cm-1": {"50%": 63, "90%": 180}, "percent_of_heat_by_frequency_cm-1": {"0 to 50": 24, "50 to 100": 45, "100 to 150": 17, "150 to 200": 6, "200 to 250": 2, "250 to 300": 2, "over 300": 4}, "percent_of_heat_by_branch": {"1": 18, "2": 17, "3": 25, "4": 4, "5": 3, "6": 1, "7 to 54": 33}, "modes_that_carry_the_most_heat": [{"branch": 3, "at": "q = (1/9, 0, 0)", "equivalent_wavevectors": 6, "frequency_cm-1": 57, "speed_km_per_s": 6.9, "lifetime_ps": 31, "percent_of_heat": 12.0}, {"branch": 3, "at": "q = (1/9, 0, 1/5)", "equivalent_wavevectors": 12, "frequency_cm-1": 63, "speed_km_per_s": 6.1, "lifetime_ps": 13, "percent_of_heat": 6.6}, {"branch": 1, "at": "q = (1/9, 0, 1/5)", "equivalent_wavevectors": 12, "frequency_cm-1": 32, "speed_km_per_s": 3.0, "lifetime_ps": 34, "percent_of_heat": 4.1}, {"branch": 2, "at": "q = (1/9, 0, 1/5)", "equivalent_wavevectors": 12, "frequency_cm-1": 34, "speed_km_per_s": 3.4, "lifetime_ps": 21, "percent_of_heat": 3.4}, {"branch": 1, "at": "q = (1/9, 0, 0)", "equivalent_wavevectors": 6, "frequency_cm-1": 22, "speed_km_per_s": 2.6, "lifetime_ps": 53, "percent_of_heat": 2.9}, {"branch": 3, "at": "q = (0, 0, 1/5)", "equivalent_wavevectors": 2, "frequency_cm-1": 31, "speed_km_per_s": 4.5, "lifetime_ps": 55, "percent_of_heat": 2.7}, {"branch": 2, "at": "q = (1/9, 0, 0)", "equivalent_wavevectors": 6, "frequency_cm-1": 30, "speed_km_per_s": 3.6, "lifetime_ps": 18, "percent_of_heat": 2.0}, {"branch": 2, "at": "q = (2/9, −1/9, 1/5)", "equivalent_wavevectors": 6, "frequency_cm-1": 46, "speed_km_per_s": 2.9, "lifetime_ps": 38, "percent_of_heat": 1.7}], "heat_capacity_weighted_anharmonic_linewidth_percent_of_frequency": 2.0, "cubic_forces_at_classical_thermal_displacements_percent_of_harmonic": 14, "four_phonon_percent_of_heat_carrying_phonons_scattering": 6, "tunnelling_percent_of_conductivity": 6}, "structure": {"cell": {"a": 5.291, "c": 9.946}, "sites": [["Ca", "2b", 0, 0, 0], ["Nb", "2c", "1/3", "2/3", 0.25], ["Sb", "2d", "2/3", "1/3", 0.25], ["O", "12i", 0.0016, 0.3717, 0.6413]], "relaxed_in": "r²SCAN", "starting_structure": "a calculated one from the Alexandria database"}, "ground_state": {"method": "r²SCAN", "program": "dft", "energy_above_hull_meV_per_atom": 68, "magnetic_order": "none"}, "notes_on_the_results": {"notes": ["The conductivity would be 6% higher without four-phonon scattering, and unchanged in the relaxation-time approximation.", "Our own correction for the longest sound waves, which phono3py's mesh samples poorly, gives 14% of the conductivity.", "The grains' walls are taken to scatter every phonon. The conductivity in grains includes 0.37 W/(m K) of tunnelling, which was calculated again with the walls' scattering added to the modes' widths. The values by axis within one grain include tunnelling.", "Tunnelling isn't calculated again for the mean values without four-phonon scattering and with one isotope of each element, but is held at 0.37 W/(m K).", "By the fitted force constants, the lowest optical mode at Γ is 72 cm⁻¹, moving the atoms mostly perpendicular to c, with 41% of its kinetic energy on Sb, 30% on Nb and 29% on O; and the lowest mode of the waves that double the cell, at A, is 47 cm⁻¹, moving the atoms mostly perpendicular to c, with 37% of its kinetic energy on Sb, 28% on O and 28% on Nb. A mode can be low because its atoms are heavy, so these shares needn't show which atom is held most loosely.", "A separate calculation of its harmonic spectrum, by frozen waves, found no imaginary mode at its own wavevectors."]}, "run_times": {"this_property": ["Drawing of randomly displaced supercells: 2 s on 4 vCPUs (AMD EPYC).", "r²SCAN single point, 76 runs: from 5 s (72 atoms, 6 k-points) to 28 s (90 atoms, 6 k-points) on 16 vCPUs, summing to 15 min.", "r²SCAN single point, 6 runs (54 atoms, 6 k-points): 21 to 54 s each on 4 vCPUs (Intel Xeon), summing to 3.2 min.", "r²SCAN DFPT permittivity and Born charges with their ground state (18 atoms, 48 k-points, further k-points of its own for the field's response): 10 s on 16 vCPUs (AMD EPYC).", "phono3py and FourPhonon, phonon Boltzmann transport with three-phonon scattering and randomly sampled four-phonon processes, after a fit of force constants to given forces (18 atoms, 405 three-phonon q-points): 3.0 min on 16 vCPUs (Intel Xeon).", "Together these used 5.0 vCPU-hours."]}}